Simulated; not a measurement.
{"formula": "YNi2Te3", "space_group": "P2_1/m", "property": "orbital make-up of the electronic states", "method": {"name": "r²SCAN, with Löwdin's projections of the states", "program": "our DFT code", "known_error": "In our tests on 61 crystals, our DFT code and VASP agreed within 0.05 eV on a centre and 1 point on a share nine times in ten, but another choice of orbitals often changes a share by 10 to 60% of itself, and typically moves a centre by 0.1 eV, or by 0.3 for an early metal's d and 0.7 for a metal's p."}, "notes": ["Our DFT code projects the states on free atoms' orbitals, made orthogonal by Löwdin's method, and our own script averages over energy, so counts and shares are approximate.", "A shell's centre is the mean energy of the middle 80% of its filled states, over all its element's atoms, and its marks are the means around their 10% and 90% points. Its count includes its share of the bonds, so a formally empty shell has one too.", "Energies are from the Fermi level, and states are counted down to −12 eV, or −17 for Y 4d, Te 5s and Te 5p. A shell may have gaps between its marks, so its centre is a mean and needn't be a level. Weight in a distant band can pull a mark far out, and the centre too.", "Densities of states are of both spins, and are converged to about 5%, except beside narrow peaks and in dips. Those at the Fermi level are averaged over about 0.1 eV, so beside a steep edge they take in its tail.", "The rest of the states lies in shells that aren't named, such as most elements' outer s, or in no orbital, as between the atoms. Most metals' empty p shells aren't projected on, so their neighbours' counts and shares take in part of that weight.", "The d shell of Y is wide enough to take in part of the neighbours' states, so its weight in the filled states and at the Fermi level can be too high.", "These states are calculated without spin–orbit coupling, which would split Te 5p."], "values": {"filled_shells": {"Y 4d": {"electrons_per_atom": 2.1, "centre_eV": null, "lower_mark_eV": null, "upper_mark_eV": -0.4}, "Ni 3d": {"electrons_per_atom": 8.9, "centre_eV": -1.79, "lower_mark_eV": -3.4, "upper_mark_eV": -0.6}, "Te 5s": {"electrons_per_atom": 1.8, "centre_eV": -11.57, "lower_mark_eV": -12.4, "upper_mark_eV": -8.0}, "Te 5p": {"electrons_per_atom": 4.4, "centre_eV": -3.24, "lower_mark_eV": -5.2, "upper_mark_eV": -0.7}}, "states_at_the_fermi_level_per_eV_per_atom": 0.77, "mean_states_per_eV_per_atom_in_ranges_from_the_fermi_level": {"−1.5 to 0 eV": 1.18, "−0.3 to 0 eV": 0.88, "0 to 0.3 eV": 0.67, "0 to 1.5 eV": 0.33}, "shares_at_the_fermi_level_percent": {"Ni 3d": 45, "Te 5p": 39, "Y 4d": 10, "Te 5s": 1, "the rest": 4}, "states_at_the_fermi_level_per_eV_per_atom_of_its_element": {"Y 4d": 0.46, "Ni 3d": 1.05, "Te 5s": 0.017, "Te 5p": 0.6}}, "structure": {"cell": {"a": 6.757, "b": 4.034, "c": 11.049, "beta": 97.35}, "sites": [["Y", "2e", 0.1926, 0.25, 0.3335], ["Ni", "2e", 0.4655, 0.25, 0.5679], ["Ni", "2e", 0.9357, 0.25, 0.8973], ["Te", "2e", 0.5794, 0.25, 0.7999], ["Te", "2e", 0.7603, 0.25, 0.4412], ["Te", "2e", 0.8544, 0.25, 0.1121]], "relaxed_in": "r²SCAN", "starting_structure": "a calculated one from the Alexandria database"}, "ground_state": {"method": "r²SCAN", "program": "our DFT code", "energy_above_hull_meV_per_atom": 144, "magnetic_order": "none"}, "notes_on_the_results": {"notes": ["Part of Y 4d lies far down, among the s bands, which pull its lower mark down to −8.8 eV, and can pull its centre too, which comes out at −2.68 eV, so neither is given as a value.", "Within 1.5 eV of the Fermi level the density of states, per eV and atom and averaged over about 0.1 eV, is highest (2.10) at the lower end of that range. Unaveraged, it is under 0.002, as in a gap or a very light band, from about +1.27 to +1.52 eV."]}, "run_times": {"this_property": ["Our DFT code, r²SCAN single point with density of states (12 atoms, 216 k-points, 960-point k-mesh for the density of states): 83 s on 16 vCPUs (Intel Xeon)."]}}